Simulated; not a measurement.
{"formula": "Pb2ZrTiO6", "space_group": "Cc", "property": "relaxed structure and formation energy", "method": {"name": "r²SCAN", "program": "dft", "known_error": "On oxides and halides in our tests, it missed measured formation enthalpies by 0.07 eV per atom and volumes by 1% on average. Its competing phases and elements may have used any of our builds. Put on one zero, their energies agreed within 0.13 meV per atom in nine of ten, but about one magnetic run in fifty ended in another state."}, "notes": ["The values with spin–orbit coupling rest on a further run, with no atom moved. All the others leave it out. In our tests on four compounds of Pb, formation energies lay 0.12 eV per atom below measured enthalpies on average without the coupling, and 0.03 below with it.", "The hull is built from a list of measured and predicted phases of these elements, in the same method. Most of those were relaxed by a learned potential and then loosely by DFT, which in a few left the potential's cell as it was.", "In our tests the cohesive energies of 22 transition metals missed by 0.4 eV per atom on average, and a compound carries its elements' errors in proportion.", "Without spin–orbit coupling, which lowers free atoms of Tl, Pb, Bi and Po, the cohesive energy is too high.", "A label such as Pb1 counts that element's sites, in the structure's order.", "The formation energy is relative to fcc Pb, ω-Zr (lower in r²SCAN than its usual form), ω-Ti (lower in r²SCAN than its usual form) and O₂ molecules.", "In a wide-gap oxide of Ti, V, Nb, Ta, Mo or W, the gap in r²SCAN is typically 0 to 15% below the measured edge of absorption, by our tests.", "With spin–orbit coupling a gap in r²SCAN is usually too narrow, so it needn't be nearer the real one than the gap without."], "caution": "Some of these results are doubtful; see the notes after them.", "values": {"formation_energy_eV_per_atom": -2.613, "energy_above_hull_meV_per_atom": 31, "cohesive_energy_eV_per_atom": 5.92, "band_gap_eV": 3.08, "gap_is_direct": true, "least_direct_gap_eV": 3.08, "density_g_per_cm3": 7.89, "volume_Å3_per_atom": 13.68, "magnetic_order": "none", "formation_energy_with_spin_orbit_eV_per_atom": -2.55, "band_gap_with_spin_orbit_eV": 2.96, "least_direct_gap_with_spin_orbit_eV": 2.96, "dimensions_of_bonding": 3, "is_polar": true, "nearest_neighbours_Å": {"Ti–O": 1.81, "Zr–O": 2.01, "Pb–O": 2.38}, "neighbours": {"Pb1, Pb2 and Pb4": "8 O at 2.38 to 3.02 Å [more O from 3.07 Å]", "Pb3": "8 O (3 at 2.43 to 2.45 and 5 at 2.78 to 2.98 Å) [1 more O at 3.21 Å]", "Zr1 and Zr2": "6 O at 2.01 to 2.29 Å [ZrO₆ octahedron, uneven bonds, angles 79 to 102°]", "Ti1": "6 O at 1.83 to 2.36 Å [TiO₆ octahedron, uneven bonds, angles 77 to 103°]", "Ti2": "6 O (3 at 1.81 to 1.88 and 3 at 2.11 to 2.26 Å) [TiO₆ octahedron, uneven bonds, angles 78 to 100°]", "O1 and O2": "1 Zr at 2.06 to 2.17 Å, 1 Ti at 1.91 to 2.06 Å and 2 Pb (1 at 2.40 to 2.43 and 1 at 2.75 to 2.91 Å)", "O3 and O11": "1 Zr at 2.02 to 2.03 Å, 1 Ti at 2.11 to 2.13 Å (Zr–O–Ti 165 to 166°) and 3 Pb (1 at 2.44 to 2.45 and 2 at 2.75 to 2.98 Å)", "O4": "1 Ti at 1.87 Å, 1 Zr at 2.26 Å and 3 Pb (1 at 2.48, 1 at 2.89 and 1 at 2.90 Å)", "O5, O7 and O9": "2 Ti (1 at 1.81 to 1.88 and 1 at 2.21 to 2.36 Å) and 3 Pb (1 at 2.38 to 2.47 and 2 at 2.75 to 2.95 Å)", "O6": "2 Zr at 2.03 and 2.12 Å (164° apart) and 2 Pb at 2.54 and 2.78 Å", "O8": "2 Zr at 2.02 and 2.09 Å (160° apart) and 2 Pb at 2.44 and 2.84 Å", "O10": "2 Zr at 2.01 and 2.15 Å (164° apart) and 3 Pb (1 at 2.45, 1 at 2.94 and 1 at 2.98 Å)", "O12": "1 Ti at 1.85 Å, 1 Zr at 2.29 Å and 2 Pb at 2.52 and 2.82 Å"}, "shortest_distances_of_other_pairs_Å": {"Pb–Ti": 3.31, "Pb–Zr": 3.31, "Pb–Pb": 3.93}, "lowest_mixture_of_other_formulas": [{"formula": "PbTiO3", "space_group": "P4mm", "share_of_atoms": 0.5, "formation_energy_eV_per_atom": -2.544, "structure_is_from": "the Materials Project"}, {"formula": "ZrO2", "space_group": "P2_1/c", "share_of_atoms": 0.3, "formation_energy_eV_per_atom": -3.742, "structure_is_from": "the Materials Project"}, {"formula": "PbO", "space_group": "P4/nmm", "share_of_atoms": 0.2, "formation_energy_eV_per_atom": -1.248, "structure_is_from": "the Materials Project"}], "energy_above_that_mixture_meV_per_atom": 31}, "structure": {"cell": {"a": 11.705, "b": 11.533, "c": 8.105, "beta": 90.77}, "sites": [["Pb", "4a", -0.0133, 0.0025, -0.0033], ["Pb", "4a", 0, 0.4952, 1], ["Pb", "4a", 0.2409, 0.2572, 0.0017], ["Pb", "4a", 0.2436, 0.2557, 0.4918], ["Zr", "4a", 0.0159, 0.2474, 0.7294], ["Zr", "4a", 0.2653, 0.0022, 0.2283], ["Ti", "4a", 0.0086, 0.246, 0.2319], ["Ti", "4a", 0.2611, 0.4982, 0.2378], ["O", "4a", 0.0338, 0.2599, 0.9815], ["O", "4a", 0.0393, 0.2432, 0.4643], ["O", "4a", 0.1518, 0.1338, 0.2075], ["O", "4a", 0.1592, 0.3785, 0.7105], ["O", "4a", 0.1631, 0.3767, 0.2227], ["O", "4a", 0.1607, 0.1377, 0.7253], ["O", "4a", 0.2842, 0.4972, 0.9678], ["O", "4a", 0.2923, 0.0151, 0.4749], ["O", "4a", 0.4057, 0.3729, 0.7128], ["O", "4a", 0.4068, 0.1192, 0.2029], ["O", "4a", 0.4039, 0.3874, 0.2187], ["O", "4a", 0.4163, 0.1241, 0.729]], "relaxed_in": "r²SCAN", "before_relaxation": {"source": "a calculated one from the Open Quantum Materials Database", "space_group": "Cc", "cell": {"a": 11.549, "b": 11.502, "c": 8.072, "beta": 90.29}, "sites": [["Pb", "4a", 0, 0.0025, 0], ["Pb", "4a", 0.0154, 0.4981, 0.9998], ["Pb", "4a", 0.2562, 0.2574, 0.0017], ["Pb", "4a", 0.2598, 0.2576, 0.4975], ["Zr", "4a", 0.0224, 0.248, 0.7368], ["Zr", "4a", 0.2722, 0.0022, 0.2343], ["Ti", "4a", 0.0156, 0.2465, 0.2392], ["Ti", "4a", 0.2673, 0.4967, 0.2453], ["O", "4a", 0.0271, 0.2706, 0.9899], ["O", "4a", 0.0477, 0.2267, 0.4726], ["O", "4a", 0.1465, 0.1248, 0.194], ["O", "4a", 0.1532, 0.3856, 0.7135], ["O", "4a", 0.1695, 0.3685, 0.2401], ["O", "4a", 0.1711, 0.1424, 0.7551], ["O", "4a", 0.2853, 0.4911, 0.9789], ["O", "4a", 0.2955, 0.0382, 0.4809], ["O", "4a", 0.4, 0.3664, 0.7178], ["O", "4a", 0.4006, 0.1295, 0.1817], ["O", "4a", 0.4119, 0.393, 0.2343], ["O", "4a", 0.4254, 0.1168, 0.76]]}}, "notes_on_the_results": {"notes": ["DFT reaches this structure both by itself and after a learned potential has taken the relaxation's first steps. No distortion of lower symmetry was looked for, except any that an order of spins or orbitals brings, so the crystal may be unstable against one.", "Through its 8 O, each Pb shares faces with 0 to 2 Zr and 1 to 3 Ti, edges with 3 to 5 Pb, 2 Zr and 1 Ti, and corners with 5 to 7 Pb, 0 to 1 Zr and 0 to 1 Ti. Through its 6 O, Zr1 shares faces with 2 Pb, edges with 5 Pb, and corners with 2 Zr (Zr–O–Zr 164°) and 4 Ti. Through its 6 O, Zr2 shares faces with 2 Pb, edges with 3 Pb, and corners with 2 Pb, 4 Zr (Zr–O–Zr 160 to 164°) and 2 Ti. Through its 6 O, Ti1 shares faces with 4 Pb, an edge with 1 Pb, and corners with 2 Pb, 4 Zr and 2 Ti (Ti–O–Ti 168°). Through its 6 O, Ti2 shares faces with 4 Pb, edges with 3 Pb, and corners with 2 Zr and 4 Ti (Ti–O–Ti 165 to 168°).", "Another structure of this formula, one from the Materials Project in space group P4mm, lies 10 meV per atom below the crystal. That structure has a formation energy of −2.623 eV per atom and 13.8 Å³ per atom, and is listed with 10 atoms in its primitive cell. On its own mesh of k-points, that structure's gap is 2.8 eV in r²SCAN.", "No moments survive from a start with parallel spins.", "The band gap is direct, at Γ.", "Its band edges weren't searched for again with spin–orbit coupling, so its gap with that may be too wide."]}, "run_times": {"relaxation_and_ground_state": ["The learned potential PET-MAD, first guess at the structure, which DFT may not use (40 atoms): 24 s on 4 vCPUs (AMD EPYC).", "r²SCAN single point, 3 runs (40 atoms): from 17 s (16 k-points, spin-polarised) to 32 s (80 k-points) on 16 vCPUs (AMD EPYC), summing to 68 s.", "r²SCAN single point (40 atoms, 18 k-points): 30 s on 4 vCPUs (AMD EPYC).", "r²SCAN relaxation, 2 runs (40 atoms): 21 s (16 k-points, 6 steps) and 24 s (18 k-points, 7 steps) on 16 vCPUs (AMD EPYC).", "r²SCAN single point with band energies, 2 runs (40 atoms, 16 k-points): 19 s (bands at 16 k-points) and 52 s (bands at 51 k-points) on 16 vCPUs (AMD EPYC).", "r²SCAN+SOC single point with band energies (40 atoms, 18 k-points, bands at 10 k-points): 56 s on 16 vCPUs (AMD EPYC).", "Together these used 68 vCPU-minutes."]}}